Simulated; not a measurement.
{"formula": "ScNbSb", "space_group": "Pnma", "property": "Mössbauer parameters", "of": {"nucleus": "121Sb"}, "method": {"name": "r²SCAN", "program": "dft", "known_error": "In our tests its isomer shifts missed 16 measured ones by 0.5 mm/s on average, and its quadrupole couplings missed 83 measured ones of various elements, three of them Sb's, by 10% in the median."}, "notes": ["The parameters are for atoms at rest. Velocities are for the γ ray of 37.13 keV. The coupling is eQVzz, for the ground level's tabulated quadrupole moment Q of −543 mb (Stone, IAEA, INDC(NDS)-0833, 2021).", "The isomer shift is against InSb, from the density at the nucleus by a straight line that is fitted to the measured shifts of 16 sites. In our tests that line put InSb itself at +0.47 mm/s, and not at zero. How well it ranks similar crystals hasn't been tested.", "Spin–orbit coupling is left out, which can move the gradients at and beside Sb. In our tests it moved some heavy elements' by next to nothing, and Bi's in Bi₂Se₃ by over half."], "values": {"sites": {"Sb": {"isomer_shift_mm_per_s": 2.26, "quadrupole_coupling_mm_per_s": -2.25, "Vzz_1e21_V_per_m2": 5.14, "asymmetry": 0.58, "Vzz_axis": "at 88° to its shortest bond (to Nb)"}}}, "structure": {"cell": {"a": 7.421, "b": 3.828, "c": 8.95}, "sites": [["Sc", "4c", 0.0589, 0.25, 0.1636], ["Nb", "4c", 0.1198, 0.25, 0.5555], ["Sb", "4c", 0.2412, 0.25, 0.8577]], "relaxed_in": "r²SCAN", "starting_structure": "a calculated one from the Alexandria database"}, "ground_state": {"method": "r²SCAN", "program": "dft", "energy_above_hull_meV_per_atom": 71, "magnetic_order": "none"}, "notes_on_the_results": {"notes": ["By Löwdin's projections, Sb's valence shell holds 1.46 s and 3.80 p electrons, of which the p orbital along the axis of Vzz holds 1.28 electrons, and the two across it 1.26 each on average. These counts move charge from anions to cations, so they compare only between sites with like neighbours, and to about 0.03 electron. In our tests an imbalance of under 0.2 electron followed the gradient poorly. In a few test crystals an s electron was worth about −19 mm/s of shift, and a p electron +1."]}, "run_times": {"this_property": ["r²SCAN single point with electric field gradients, 2 runs (12 atoms): 10 s (360 k-points) and 13 s (720 k-points) on 16 vCPUs (AMD EPYC).", "r²SCAN single point (12 atoms, 360 k-points): 8 s on 16 vCPUs (AMD EPYC).", "Together these used 8.3 vCPU-minutes."]}}